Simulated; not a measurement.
{"title": "A matched pair for the selective deposition of Ru: RuO₄, with thiophene as the inhibitor, on Ru(0001) and on SiO₂", "precursor": "RuO₄ [ruthenium tetroxide]", "inhibitor": "thiophene", "series": ["Selective deposition: RuO₄ [ruthenium tetroxide], after each inhibitor, on two surfaces. The first is bare Ru(0001), and the second is amorphous SiO₂ with 4.1 OH per nm²"], "method": "Plane-wave PAW DFT, on periodic slabs. Learned potentials quenched any glass and proposed the poses and paths, and r²SCAN+rVV10 refined the lowest, so it gives the structures, bond lengths and charges. The other functionals' energies are single points on those structures, with hybrids only where the slab has a gap. A lower pose or path may exist, and only a few sorts of first reaction were searched. On a layer those were up to three sorts at what is left of the surface, and one attack on the inhibitor.", "known_errors": "Such calculations failed our test of whether they predict a measured selectivity. A kinetic rule, which we fixed beforehand, turned their energies into a call of growth on one surface, on the other, or with no selectivity. It was right for 22 of 50 published cases (44%), where always saying “no selectivity” is right for 25. Of the 25 selective cases it got 6 and had 3 backwards, and it called 9 of the other 25 selective. Where all the functionals agreed it was right for 19 of 38. On 24 further cases it got 11, as does that same guess. This tests the slabs, the energies and that rule together, and says nothing of any one energy's accuracy. The simpler comparisons of rates that are given here weren't tested themselves, and neither they nor the methods' agreement should be read as a forecast of whether or where a film grows. Each surface is one small, ideal patch, which is taken to stay as it is. A rate is that of the most reactive site that was found, however scarce, so a face with few such sites can seem as reactive as one with many. Steps, grain boundaries, dirt, later reactions, the precursor's decomposition in the gas and the growth of nuclei are left out, so a ratio of first steps' rates isn't a film's selectivity. This method's transition states missed our check against measurements: r²SCAN+rVV10 put 18 of 19, mostly of small molecules on silicon and metals, lower against the gas than experiments do, and was off by 0.38 eV on average (76% of their mean size, or 3.7 decades in a rate at 250 °C), and rev-vdW-DF2 by 0.30 eV (59%). A second check judged r²SCAN+rVV10's mean errors by pass marks that we fixed beforehand. Its measurements are mostly of small molecules, and its desorptions mostly of weakly bound ones, near 200 K. The 55 free-energy barriers to desorption from metals were 22% off, mostly too high, which passes, but is no better than guessing one value for all (rev-vdW-DF2 was 30% off, mostly too low, and misses). Without Au and Ag r²SCAN+rVV10's error is 32%, which would miss. The 31 on bare oxides and graphite were 18% off, which passes (rev-vdW-DF2 was 29% off, and misses). The 20 prefactors of desorption were 1.5 decades off, mostly too high, which only just passes, but is no better than guessing one value for all. The 16 free-energy barriers to a first reaction on metals were 26% off, mostly too low, which misses (rev-vdW-DF2 was 26% off, mostly too low, and misses). The 14 free-energy barriers to a layer's decomposition on metals were 51% off, mostly too high, which misses, and is no better than guessing one value for all (rev-vdW-DF2 was 50% off, and misses). The worst was four times too high, in a perfect layer that left its fragments no free site, and 3 more layers gave no value. The 10 chances that a precursor reacts at a collision were 4.2 decades off, too high in 8, which misses, and is no better than guessing one value for all (rev-vdW-DF2 was 4.0 decades off, too high in 8, and misses). About half of those references are our estimates from the dose that saturates a face, whereas the calculation is for its best site. The 12 chances that H₂ or CH₄ reacts at a collision with a metal were 1.6 decades off, too high in 12, which passes (rev-vdW-DF2 was 1.0 decades off, too high in 10, and passes). The 43 full layers' densities were 27% off, which misses. On metals the outcome was right for 42 of 43 molecules that react on heating, and 18 of 27 that leave whole, which misses. Another 5 of its slowest cases hadn't ended. No rate was checked for a precursor of Mo, Ru or Hf, on a native oxide, or for any precursor on a layer. The SiO₂ slab isn't in its lowest form. The values here count from the slab as it was prepared, unless they say otherwise.", "definitions": "Energies are electronic ones, in eV, with no zero-point term. A binding energy, a top and a reaction energy count from the surface and the molecule apart, and are negative where they lie lower. A reaction's top is its highest saddle, or what stands in for one, and its products may lie higher still. Its barrier is that top above the whole molecule's bound state, as it's given. No barrier was searched between that state and the gas or a path's start, so the desorption barrier is taken as the binding's size. A reaction's values are those of the site where its path was followed, and its product may lie lower at another. A table of the fastest reaction's rates takes each method's own fastest at each temperature. But on a layer each reaction's way in from the gas was followed too, and gives the top where it's the harder step. A star marks what is bound to the surface, and ·H a molecule or ligand that has taken up a hydrogen.", "rates": {"about": "Rates are by transition-state theory, from each named method's energies on r²SCAN+rVV10's structures, with a value for each temperature. The spread is the range of the methods' logarithms. rev-vdW-DF2 and optB88-vdW are close kin, so their agreement shows little. Gases are ideal, with their translation, rigid rotation, symmetry number and spin. Calculated vibrations are r²SCAN+rVV10's harmonic ones, of the whole molecule and of the surface's light atoms that it engages. A small imaginary one counts as real, and any under 50 cm⁻¹ is raised to that. Vibrations from the clean face are r²SCAN+rVV10's harmonic ones for the same sort of state without the inhibitor, so they leave out any entropy that crowding takes. Estimated vibrations come from a rule of ours, which turns a gas's rigid motions into soft vibrations and is fitted to calculated ones, so their prefactors are only typical ones. On 919 calculated states, most of them outside that fit, it misses the free energy's thermal part by 12% on average (about 13-fold in a rate at 280 °C), and by far more with bulky ligands, so it's shifted to match a like calculated state where there is one. Every site is taken to cover 0.2 nm², to match the calculated one, to ignore its neighbours and to trap each molecule that strikes it while it's empty. Desorption follows from that by detailed balance. “At once” marks a constant over kT/h, about 10¹³ s⁻¹, where this theory fails and no spread is given. A reaction's rate is how fast an unreacted site is converted for good, if that were its only reaction. A product can fall back until its by-product leaves, or until a further step uses it up, which is assumed to take a second. Only the time that a site spends unreacted is counted, so a rate can exceed that step's. A reaction with no barrier, whose product lies below the bound molecule, is taken straight from the gas, with no wait as that molecule, so its rate is an upper limit. An H atom that splits off an arriving molecule on a metal is assumed not to return. The rate includes the wait for a molecule, so it can't exceed the collisions, and methods that all reach that limit may still differ on the barrier. Tunnelling, other conformers and a weakly bound molecule's free gliding are left out, so the spread isn't the whole error. These are single steps on an ideal face, and not rates of growth.", "celsius": [150, 250, 350], "pressures_Pa": {"precursor": 10, "inhibitor": 100}}, "surfaces": {"Ru(0001)": {"is": "bare Ru(0001)", "work_function_eV": {"r²SCAN+rVV10": 5.15}}, "SiO₂": {"is": "amorphous SiO₂ with 4.1 OH per nm²", "note": "This is one patch of 1.5 nm² of one glass, whose sites differ from each other and from other patches'. It has strained small rings, and hollows about 5 Å deep.", "slab's_band_edges_from_the_vacuum_eV": {"r²SCAN+rVV10": {"highest_filled": -8.15, "lowest_empty": -1.93}, "HSE06-D3(BJ)": {"highest_filled": -9.09, "lowest_empty": -1.75}}}}, "precursor_on_the_clean_surfaces": {"Ru(0001)": {"cell": "1.01 nm², 64 atoms before the gas, 3×3 k-points and 540 eV", "doubts": ["Some of these results are doubtful; see the notes after them."], "whole_molecule": {"shortest_distances_Å": {"its O to the face's Ru": 2.13, "its Ru to the face's Ru": 2.78}, "its_most_stretched_bond": "Ru–O, by 17%", "bader_charge_of_the_bound_molecule_e": -1.9, "binding_energy_eV": {"r²SCAN+rVV10": -4.76, "rev-vdW-DF2": -4.09, "optB88-vdW": -4.15, "spread": "0.67 eV (14%)"}, "vibrations": "calculated", "desorption": {"log10_prefactor_per_second_at_250_C": 16.8, "log10_rate_constant_per_second": {"r²SCAN+rVV10": [-39.2, -28.5, -21.2], "rev-vdW-DF2": [-31.1, -21.9, -15.7], "optB88-vdW": [-31.9, -22.5, -16.2], "spread": [8.1, 6.6, 5.5]}}}, "fastest_reaction_by_r²SCAN+rVV10_at_250_C": {"equation": "RuO₄ → RuO₃* + O*", "doubts": ["Some of these results are doubtful; see the notes after them."], "sort": "scission of its Ru–O bond", "lengths_at_its_top_Å": {"Ru–O, parting": 2.31}, "bader_charge_of_the_gas's_atoms_at_its_end_e": -2.4, "barrier_eV": "Its top lies below the bound state that is given.", "top_eV": {"r²SCAN+rVV10": -5.26, "rev-vdW-DF2": -4.54, "optB88-vdW": -4.56, "spread": "0.72 eV (14%)"}, "reaction_energy_eV": {"r²SCAN+rVV10": -5.64, "rev-vdW-DF2": -4.83, "optB88-vdW": -4.86, "spread": "0.81 eV (14%)"}, "vibrations": "calculated", "notes_on_the_results": {"doubts": ["One of its bonds parts where no saddle was located, so its saddle is that of another stage.", "Its reaction energy is that of a lower form of the product, to which no way was calculated."]}}, "log10_rate_of_the_fastest_reaction_per_site_per_second": {"r²SCAN+rVV10": [4.3, 4.3, 4.2], "rev-vdW-DF2": [4.3, 4.3, 4.2], "optB88-vdW": [4.3, 4.3, 4.2], "spread": [0.0, 0.0, 0.0]}, "notes_on_the_results": {"doubts": ["The search for poses also met a reacted state (RuO₄ → RuO₂* + O* + O*) at about -6.7 eV in r²SCAN+rVV10, below the bound molecule and every product on the surface that is given. No path to it is given, so the molecule may be held more firmly than these values and rates suggest.", "One of its paths starts from a minimum at about -5.3 eV in r²SCAN+rVV10, which lies below the bound molecule but wasn't counted as whole. A molecule that settles there is held more firmly, and may face higher barriers, than is given."]}}, "SiO₂": {"cell": "1.45 nm², 101 atoms before the gas, 1×1 k-points and 540 eV", "whole_molecule": {"shortest_distances_Å": {"its Ru to the face's O": 3.24}, "bader_charge_of_the_bound_molecule_e": -0.02, "binding_energy_eV": {"r²SCAN+rVV10": -0.64, "rev-vdW-DF2": -0.49, "optB88-vdW": -0.7, "HSE06-D3(BJ)": -0.7, "ωB97M-V": -0.62, "spread": "0.21 eV (33%)"}, "vibrations": "calculated", "desorption": {"log10_prefactor_per_second_at_250_C": 15.2, "log10_rate_constant_per_second": {"r²SCAN+rVV10": [8.9, 10.1, 10.9], "rev-vdW-DF2": [10.6, 11.5, 12.1], "optB88-vdW": [8.2, 9.5, 10.4], "HSE06-D3(BJ)": [8.2, 9.6, 10.5], "ωB97M-V": [9.1, 10.3, 11.1], "spread": [2.4, 2.0, 1.7]}}}, "fastest_reaction_by_r²SCAN+rVV10_at_250_C": {"equation": "O–H* + RuO₄ → O–RuO₃(OH)*", "doubts": ["Some of these results are doubtful; see the notes after them."], "sort": "addition of the face's O–H to its oxo ligand", "lengths_at_its_top_Å": {"O–H, parting": 1.39, "H–O, forming": 1.07, "Ru–O, forming": 2.22}, "bader_charge_of_the_gas's_atoms_at_its_end_e": -0.1, "barrier_eV": {"r²SCAN+rVV10": 1.28, "rev-vdW-DF2": 1.2, "optB88-vdW": 1.24, "HSE06-D3(BJ)": 1.5, "ωB97M-V": 1.59, "spread": "0.39 eV (30%)"}, "top_eV": {"r²SCAN+rVV10": 0.64, "rev-vdW-DF2": 0.71, "optB88-vdW": 0.53, "HSE06-D3(BJ)": 0.81, "ωB97M-V": 0.97, "spread": "0.44 eV (69%)"}, "reaction_energy_eV": {"r²SCAN+rVV10": 0.51, "rev-vdW-DF2": 0.62, "optB88-vdW": 0.41, "HSE06-D3(BJ)": 0.64, "ωB97M-V": 0.67, "spread": "0.26 eV (51%)"}, "vibrations": "calculated", "log10_prefactor_per_second_at_250_C": 11.0, "notes_on_the_results": {"doubts": ["By r²SCAN+rVV10 at 250 °C its product mostly falls back, so its rate rests on the assumed further step, and would be higher if that is quicker."]}}, "log10_rate_of_the_fastest_reaction_per_site_per_second": {"r²SCAN+rVV10": [-19.1, -17.8, -16.9], "rev-vdW-DF2": [-20.4, -18.8, -17.7], "optB88-vdW": [-17.9, -16.8, -16.0], "HSE06-D3(BJ)": [-20.7, -19.1, -17.9], "ωB97M-V": [-21.1, -19.4, -18.2], "spread": [3.2, 2.6, 2.2]}}}, "inhibitor_on_the_clean_surfaces": {"Ru(0001)": {"cell": "1.01 nm², 64 atoms before the gas, 3×3 k-points and 510 eV", "whole_molecule": {"shortest_distances_Å": {"its S to the face's Ru": 2.34, "its C to the face's Ru": 2.13}, "its_most_stretched_bond": "C–S, by 6%", "bader_charge_of_the_bound_molecule_e": -0.36, "binding_energy_eV": {"r²SCAN+rVV10": -2.95, "rev-vdW-DF2": -2.62, "optB88-vdW": -2.44, "spread": "0.51 eV (17%)"}, "vibrations": "calculated", "desorption": {"log10_prefactor_per_second_at_250_C": 18.3, "log10_rate_constant_per_second": {"r²SCAN+rVV10": [-16.3, -9.6, -5.2], "rev-vdW-DF2": [-12.4, -6.5, -2.5], "optB88-vdW": [-10.2, -4.7, -1.0], "spread": [6.1, 4.9, 4.2]}}}, "fastest_reaction_by_r²SCAN+rVV10_at_250_C": {"equation": "thiophene → C₄H₄S*, with its ring open", "sort": "scission of its C–S bond", "lengths_at_its_top_Å": {"C–S, parting": 1.97}, "bader_charge_of_the_gas's_atoms_at_its_end_e": -0.8, "barrier_eV": {"r²SCAN+rVV10": 0.24, "rev-vdW-DF2": 0.21, "optB88-vdW": 0.25, "spread": "0.04 eV (17%)"}, "top_eV": {"r²SCAN+rVV10": -2.72, "rev-vdW-DF2": -2.42, "optB88-vdW": -2.19, "spread": "0.53 eV (19%)"}, "reaction_energy_eV": {"r²SCAN+rVV10": -4.03, "rev-vdW-DF2": -3.63, "optB88-vdW": -3.39, "spread": "0.64 eV (16%)"}, "vibrations": "calculated", "log10_prefactor_per_second_at_250_C": 13.5}, "log10_rate_of_the_fastest_reaction_per_site_per_second": {"r²SCAN+rVV10": [5.4, 5.4, 5.4], "rev-vdW-DF2": [5.4, 5.4, 5.4], "optB88-vdW": [5.4, 5.4, 5.4], "spread": [0.0, 0.0, 0.0]}, "other_reactions": [{"equation": "thiophene → C₄H₃S* + H*, by C–H scission", "r²SCAN+rVV10": {"top_eV": -2.13, "reaction_energy_eV": -2.74}}]}}, "inhibitor_layers": {"Ru(0001)": {"form": "a layer of C₄H₄S from thiophene, held by S–Ru and C–Ru bonds (thiophene → C₄H₄S*)", "molecules_in_the_cell": 4, "molecules_per_nm2": 2.5, "height_Å": 2.9, "bonds_to_the_face": {"C–Ru": {"for_each_molecule": 5.2, "mean_Å": 2.15}, "S–Ru": {"for_each_molecule": 2.2, "mean_Å": 2.39}}, "share_of_the_face_hidden_from_above": 0.8, "widest_opening_from_above_Å": 3.0, "widest_opening_with_one_missing_Å": 3.6, "energy_of_adding_the_first_eV": {"r²SCAN+rVV10": -4.26, "rev-vdW-DF2": -3.84, "optB88-vdW": -3.59, "spread": "0.67 eV (16%)"}, "notes_on_the_results": {"doubts": ["With one more molecule, other bonds changed as DFT relaxed it, so a denser layer of further products may form."]}}, "SiO₂": {"no_layer": "No layer was built, since by r²SCAN+rVV10 the whole molecule leaves within a second even at 100 °C, and no reaction that was found would leave a lasting product within an hour at 1 kPa and up to 400 °C."}}, "precursor_on_a_full_layer": {"Ru(0001)": {"cell": "1.57 nm², with 136 atoms in the slab and its layer, 2×2 k-points and a cutoff of 540 eV", "not_searched": ["No further reaction was searched, since in the learned potential the precursor reacts freely with the face itself."], "whole_molecule": {"shortest_distances_Å": {"its O to the face's Ru": 1.99}, "height_of_its_Ru_above_the_undisturbed_layer's_highest_heavy_atom_Å": 0.8, "bader_charge_of_the_bound_molecule_e": -1.18, "binding_energy_eV": {"r²SCAN+rVV10": -3.0, "rev-vdW-DF2": -2.57, "optB88-vdW": -2.71, "spread": "0.43 eV (14%)"}, "vibrations": "estimated", "desorption": {"log10_prefactor_per_second_at_250_C": 17.7, "log10_rate_constant_per_second": {"r²SCAN+rVV10": [-17.8, -11.0, -6.4], "rev-vdW-DF2": [-12.7, -6.9, -3.0], "optB88-vdW": [-14.4, -8.2, -4.1], "spread": [5.1, 4.1, 3.4]}}}, "fastest_reaction_by_r²SCAN+rVV10_at_250_C": {"equation": "RuO₄ → RuO₃* + O*, where the product has changes beyond this equation (1 more O parted from the Ru)", "doubts": ["Some of these results are doubtful; see the notes after them."], "sort": "scission of its Ru–O bond", "lengths_at_its_top_Å": {"Ru–O, parting": 2.38}, "barrier_eV": {"r²SCAN+rVV10": 0.36, "rev-vdW-DF2": 0.47, "optB88-vdW": 0.49, "spread": "0.13 eV (36%)"}, "top_eV": {"r²SCAN+rVV10": -2.63, "rev-vdW-DF2": -2.1, "optB88-vdW": -2.22, "spread": "0.53 eV (20%)"}, "reaction_energy_eV": {"r²SCAN+rVV10": -3.52, "rev-vdW-DF2": -2.93, "optB88-vdW": -3.0, "spread": "0.59 eV (17%)"}, "vibrations": "from the clean face and estimated", "log10_prefactor_per_second_at_250_C": 13.2, "notes_on_the_results": {"doubts": ["Its saddle wasn't followed down to the reactants and the products.", "Other bonds changed too, or an inhibitor was pushed up, and the energies include that."]}}, "log10_rate_of_the_fastest_reaction_per_site_per_second": {"r²SCAN+rVV10": [4.3, 4.2, 4.0], "rev-vdW-DF2": [4.0, 3.5, 3.1], "optB88-vdW": [3.5, 3.0, 2.6], "spread": [0.8, 1.2, 1.4]}}}, "precursor_on_a_layer_with_one_molecule_missing": {"Ru(0001)": {"cell": "1.57 nm², with 127 atoms in the slab and its layer, 2×2 k-points and a cutoff of 540 eV", "not_searched": ["No further reaction was searched, since in the learned potential the precursor reacts freely with the face itself."], "whole_molecule": {"shortest_distances_Å": {"its O to the face's Ru": 1.91}, "height_of_its_Ru_above_the_undisturbed_layer's_highest_heavy_atom_Å": 0.5, "bader_charge_of_the_bound_molecule_e": -1.85, "binding_energy_eV": {"r²SCAN+rVV10": -3.97, "rev-vdW-DF2": -3.32, "optB88-vdW": -3.4, "spread": "0.65 eV (16%)"}, "vibrations": "estimated", "desorption": {"log10_prefactor_per_second_at_250_C": 17.7, "log10_rate_constant_per_second": {"r²SCAN+rVV10": [-29.4, -20.3, -14.2], "rev-vdW-DF2": [-21.6, -14.0, -9.0], "optB88-vdW": [-22.6, -14.9, -9.6], "spread": [7.8, 6.3, 5.2]}}}, "fastest_reaction_by_r²SCAN+rVV10_at_250_C": {"equation": "RuO₄ → its products* (Ru–O parted)", "doubts": ["Some of these results are doubtful; see the notes after them."], "sort": "the reaction of a pose as DFT relaxed it", "reaction_energy_eV": {"r²SCAN+rVV10": -5.05, "rev-vdW-DF2": -4.43, "optB88-vdW": -4.47, "spread": "0.62 eV (12%)"}, "vibrations": "estimated", "notes_on_the_results": {"doubts": ["No barrier was found on the path to its product, so its rate is an upper limit.", "That nothing hinders its way from the gas is the learned potential's finding alone."]}}, "log10_rate_of_the_fastest_reaction_per_site_per_second": {"r²SCAN+rVV10": [4.3, 4.3, 4.2], "rev-vdW-DF2": [4.3, 4.3, 4.2], "optB88-vdW": [4.3, 4.3, 4.2], "spread": [0.0, 0.0, 0.0]}, "other_reactions": [{"equation": "RuO₄ → RuO₃* + O*, where the product has changes beyond this equation (1 more O parted from the Ru)", "doubts": ["Some of these results are doubtful; see the notes after them."], "r²SCAN+rVV10": {"top_eV": -4.37, "reaction_energy_eV": -4.72}, "notes_on_the_results": {"doubts": ["Its saddle wasn't followed down to the reactants and the products.", "Other bonds changed too, or an inhibitor was pushed up, and the energies include that."]}}]}}, "comparison": {"about": "These are calculated steps on ideal slabs, and no forecast of whether or where a film grows, even where the methods agree. A rule that we built on such steps called 22 of 50 published cases of selective deposition rightly (44%), where always saying “no selectivity” gets 25. What follows comes from the same states as the rates above. The precursor's uptake is how often an empty site gains it for at least a second. Where the bound molecule stays that long, every collision is assumed to count, less any that a calculated saddle before that state turns back. Otherwise it's the collisions times the chance of its likeliest reaction that leaves its central atom there. It has a range where a product can fall back or carry that atom off, or where the whole molecule, if it ignored its neighbours, would fill most sites but leaves within a second, as the further step that uses that state up takes a second or no time. Where r²SCAN+rVV10 has a by-product leave within that second, its calculated exit is the further step, and gives no range. By our own criterion the inhibitor stays where a lone molecule takes the layer's form within 100 s at 100 Pa, and then can't return to the gas within a second. A form that loses an H to a metal, or an acidic one to a bare metallic nitride's N or a metal's adsorbed O (whose hop to the metal is assumed), stays instead unless it's over 0.2 eV uphill in free energy, with that H adsorbed or gone as H₂ at 0.1 Pa, and always where we lack the H's energy. The layer is then taken to be complete, unless heat removes one of its molecules, or takes one over the top of a scission on a metal (other than a β hydrogen's), within a second, which may only thin it, and the precursor then has no rate. Nor has it where a form that wouldn't last crosses such a top, or loses one of two fragments other than H, sooner than it returns to the gas. Otherwise, where no form stays the surface is taken to be clean, though a few molecules may still break there, and where only another form does, whose layer wasn't calculated, the precursor has no rate. A layer is full by our own cut-off on what a further molecule gains, and a missing molecule's site is as it was before the inhibitor came. Further bonds, cross-links and reactions of a molecule's leftover ligands are left out, and only a few sorts of loss were searched. A form that has given off a by-product is assumed not to return, though on a hydroxylated oxide it might, by taking a neighbouring OH's proton.", "the_inhibitor's_fate": {"Ru(0001)": {"note": "These leave out its decomposition, which has no calculated rate.", "r²SCAN+rVV10": ["stays unless it decomposes", "stays unless it decomposes", "stays unless it decomposes"], "rev-vdW-DF2": ["stays unless it decomposes", "stays unless it decomposes", "stays unless it decomposes"], "optB88-vdW": ["stays unless it decomposes", "stays unless it decomposes", "stays unless it decomposes, but may thin as its last molecule goes back"]}, "SiO₂": {"r²SCAN+rVV10": ["doesn't stay", "doesn't stay", "doesn't stay"], "rev-vdW-DF2": ["doesn't stay", "doesn't stay", "doesn't stay"], "optB88-vdW": ["doesn't stay", "doesn't stay", "doesn't stay"], "HSE06-D3(BJ)": ["doesn't stay", "doesn't stay", "doesn't stay"], "ωB97M-V": ["doesn't stay", "doesn't stay", "doesn't stay"]}}, "log10_of_the_precursor's_uptake_on_Ru(0001)_over_that_on_SiO₂": {"without the inhibitor": {"r²SCAN+rVV10": ["11.3 to 23.4", "10.0 to 22.0", "9.1 to 21.1"], "rev-vdW-DF2": ["12.2 to 24.7", "10.7 to 23.1", "9.6 to 21.9"], "optB88-vdW": ["10.1 to 22.2", "9.0 to 21.1", "8.2 to 20.3"], "spread": [2.5, 2.0, 1.6]}}, "at_250_C": {"the inhibitor": "By r²SCAN+rVV10, on Ru(0001) the inhibitor stays unless it decomposes, and on SiO₂ it doesn't stay. On Ru(0001) no rate is given for the layer's loss by heat or H₂. The film's own surface is like Ru(0001), so in this model further doses of the inhibitor would fare on the film as they do there.", "without the inhibitor": "By r²SCAN+rVV10, on Ru(0001) the precursor binds by 4.8 eV and stays, and is assumed to be taken up at every collision, which is an upper limit, as any barrier on its way in is left out. On SiO₂ the precursor is taken up by reacting (O–H* + RuO₄ → O–RuO₃(OH)*), at under 10^-10 s⁻¹, or at about 10^-6 s⁻¹ if that product, which can fall back, is used up at once. Its calculated uptake is at least tenfold faster on Ru(0001) by all 3 methods."}}, "run_times": {"about": "Measured hours of all the calculations that this pair draws on, most of which other records share. A card is a GPU.", "programs": ["dft", "dft", "PET-MAD-S 1.6.0", "simple-dftd3 1.7"], "r²SCAN+rVV10": {"core_hours": 480.09}, "rev-vdW-DF2": {"core_hours": 74.32}, "optB88-vdW": {"core_hours": 80.55}, "HSE06-D3(BJ)": {"core_hours": 0.17, "card_hours": 0.04}, "ωB97M-V": {"core_hours": 0.43, "card_hours": 0.07}, "searches, and other runs": {"core_hours": 151.69, "card_hours": 0.09}}}